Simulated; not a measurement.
{"formula": "Cs3La2CeS6", "space_group": "C2/m", "property": "relaxed structure and formation energy", "method": {"name": "r²SCAN+rVV10", "program": "dft", "known_error": "On compounds with a large volume per atom in our tests, it missed measured formation enthalpies by 0.06 eV per atom and volumes by 1.7% on average. Its competing phases and elements may have used any of our builds. Put on one zero, their energies agreed within 0.13 meV per atom in nine of ten, but about one magnetic run in fifty ended in another state."}, "notes": ["A learned potential took the relaxation's first steps, and DFT finished it. No distortion of lower symmetry was looked for, except any that an order of spins or orbitals brings, so the crystal may be unstable against one.", "The hull is built from a list of measured and predicted phases of these elements, in the same method. Most of those were relaxed by a learned potential and then loosely by DFT, which in a few left the potential's cell as it was.", "A label such as Cs1 counts that element's sites, in the structure's order.", "The formation energy is relative to bcc Cs, double hcp La, fcc Ce and orthorhombic S₈.", "Our list of phases has no other structure of this formula, so none was compared.", "r²SCAN leaves the 4f electron of trivalent Ce at the Fermi level, which can make an insulator a metal. A partly filled 4f shell has several states in r²SCAN, and a calculation can end in one that is up to 0.1 eV per atom above the lowest.", "Beside the open 4f shell of trivalent Ce, Eu or Yb, the gap in r²SCAN+rVV10 usually opens at the 4f levels, and was 4 to 8 times too narrow in our tests on five oxides.", "r²SCAN+rVV10 can choose the wrong magnetic order, or give one to a crystal that really has none.", "The moment on Ce is the spin alone, without the orbital moment, which opposes the spin and is usually larger."], "caution": "Some of these results are doubtful; see the notes after them.", "structure": {"cell": {"a": 7.435, "b": 12.878, "c": 8.402, "beta": 107.16}, "sites": [["Cs", "2a", 0, 0, 0], ["Cs", "4g", 0, 0.3331, 0], ["La", "4h", 0, 0.1666, 0.5], ["Ce", "2d", 0, 0.5, 0.5], ["S", "4i", 0.2325, 0, 0.6889], ["S", "8j", 0.2281, 0.3348, 0.6886]], "relaxed_in": "r²SCAN+rVV10", "before_relaxation": {"source": "a calculated one from the Alexandria database", "space_group": "C2/m", "cell": {"a": 7.498, "b": 12.987, "c": 8.44, "beta": 107.21}, "sites": [["Cs", "2a", 0, 0, 0], ["Cs", "4g", 0, 0.333, 0], ["La", "4h", 0, 0.1666, 0.5], ["Ce", "2d", 0, 0.5, 0.5], ["S", "4i", 0.2323, 0, 0.686], ["S", "8j", 0.2268, 0.3352, 0.6858]]}}, "values": {"formation_energy_eV_per_atom": -2.172, "energy_above_hull_meV_per_atom": 2, "cohesive_energy_eV_per_atom": 4.97, "band_gap_eV": 0.72, "gap_is_direct": true, "least_direct_gap_eV": 0.72, "density_g_per_cm3": 4.36, "volume_Å3_per_atom": 32.03, "magnetic_order": "ferromagnetic", "kind_of_order_is_decided_in_this_method": false, "net_moment_μB_per_formula_unit": 1.0, "dimensions_of_bonding": 3, "is_polar": false, "nearest_neighbours_Å": {"Ce–S": 2.89, "La–S": 2.91, "Cs–S": 3.51}, "neighbours": {"Cs1": "6 S (4 at 3.51 and 2 at 3.53 Å)", "Cs2": "6 S (4 at 3.51 and 2 at 3.53 Å)", "La": "6 S at 2.91 Å [LaS₆ octahedron, angles 84 to 95°]", "Ce": "6 S at 2.89 Å [CeS₆ octahedron, angles 85 to 95°]", "S1": "1 Ce at 2.89 Å, 2 La at 2.91 Å and 3 Cs (2 at 3.51 and 1 at 3.53 Å)", "S2": "1 Ce at 2.89 Å, 2 La at 2.91 Å and 3 Cs (2 at 3.51 and 1 at 3.53 Å)"}, "lowest_mixture_of_other_formulas": [{"formula": "CsLaS2", "space_group": "P6_3/mmc", "share_of_atoms": 0.667, "formation_energy_eV_per_atom": -2.196, "structure_is_by_analogy": true}, {"formula": "CsCeS2", "space_group": "P6_3/mmc", "share_of_atoms": 0.333, "formation_energy_eV_per_atom": -2.132, "structure_is_by_analogy": true}], "energy_above_that_mixture_meV_per_atom": 2}, "notes_on_the_results": {"notes": ["Through its 6 S, La shares edges with 3 La and 3 Ce. Through its 6 S, Ce shares edges with 6 La. That count leaves out Cs.", "The magnetic order is undecided, since the lowest states are too close to rank with confidence. The spins lie 7.4 Å or more apart and hardly couple, so they would be paramagnetic at all but the lowest temperatures.", "The band gap is direct, at the zone-boundary point k = (0, 1, 0). Both edges of the gap belong to the majority spin. The valence bands are as high at Γ, to within 0.01 eV. Here k is in the reciprocal axes of the conventional cell."]}, "run_times": {"relaxation_and_ground_state": ["The learned potential PET-MAD, first guess at the structure, which DFT may not use (12 atoms): 12 s on 4 vCPUs (Intel Xeon).", "r²SCAN+rVV10 single point, 4 runs (12 atoms): from 19 s (40 k-points, light settings) to 30 s (36 k-points, spin-polarised, light settings) on 4 vCPUs (Intel Xeon), summing to 94 s.", "r²SCAN+rVV10 single point, 10 runs (spin-polarised): from 5 s (12 atoms, 40 k-points, light settings) to 38 s (24 atoms, 50 k-points) on 16 vCPUs, summing to 2.6 min.", "r²SCAN+rVV10 relaxation (12 atoms, 48 k-points, spin-polarised, 5 steps): 11 s on 16 vCPUs (AMD EPYC).", "r²SCAN+rVV10 single point with band energies, 3 runs (12 atoms, 100 k-points, spin-polarised): from 22 s (bands at 47 k-points) to 74 s (bands at 119 k-points) on 16 vCPUs (Intel Xeon), summing to 2.0 min.", "Together these used 85 vCPU-minutes."]}}